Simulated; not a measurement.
{"formula": "Ca2Ag3AuAl4", "space_group": "P-4m2", "property": "plasma frequency and Fermi velocity", "method": {"name": "r²SCAN", "program": "The DFT code and BoltzTraP2 26.3.1", "known_error": "In our tests on 28 metals, its plasma frequencies missed the measured ones by 13% in the median and were mostly too high, most of all in the magnets Fe and FeSn, at 1.7 and 2.6 times the measured."}, "notes": ["BoltzTraP2 interpolated the bands from 1632 irreducible k-points. The sums over the Fermi surface are at 300 K, without spin–orbit coupling. The plasma frequency is Drude's, unscreened. All electrons are taken to have one mean free path λ, which isn't calculated. Correlations that make electrons heavier are left out."], "values": {"plasma_frequency_eV": 5.65, "rms_fermi_velocity_1e5_m_per_s": 7.86, "resistivity_times_mean_free_path_1e-16_ohm_m2": 12.6, "lowest_plasma_frequency_eV": 4.47, "highest_plasma_frequency_eV": 6.15, "resistivity_times_mean_free_path_along_best_axis_1e-16_ohm_m2": 10.3, "resistivity_times_mean_free_path_along_worst_axis_1e-16_ohm_m2": 22.6}, "structure": {"cell": {"a": 4.367, "c": 10.788}, "sites": [["Ca", "2g", 0, 0.5, 0.249], ["Ag", "1a", 0, 0, 0], ["Ag", "2g", 0, 0.5, 0.6373], ["Au", "1b", 0.5, 0.5, 0], ["Al", "1c", 0.5, 0.5, 0.5], ["Al", "1d", 0, 0, 0.5], ["Al", "2g", 0, 0.5, 0.8735]], "relaxed_in": "r²SCAN", "starting_structure": "a calculated one from the Alexandria database"}, "ground_state": {"method": "r²SCAN", "program": "dft", "energy_above_hull_meV_per_atom": 71, "magnetic_order": "none"}, "notes_on_the_results": {"notes": ["The plasma frequency is 6.15 eV in the ab plane and 4.47 along c, with a root mean square of 5.65. On their own k-mesh, these sums have 0.41 states per eV and atom at the Fermi level.", "The resistivity times λ is 10.3 × 10⁻¹⁶ Ω m² in the ab plane and 22.6 along c, with a harmonic mean of 12.6."]}, "run_times": {"this_property": ["r²SCAN single point with band energies (10 atoms, 256 k-points, bands at 50 k-points): 25 s on 4 vCPUs (AMD EPYC).", "r²SCAN single point with band energies, 9 runs (10 atoms, 256 k-points): from 14 s (bands at 252 k-points) to 41 s (bands at 816 k-points) on 16 vCPUs (AMD EPYC), summing to 3.0 min.", "BoltzTraP2, band interpolation and Boltzmann transport, 5 runs (10 atoms): from 10 s (8 bands, 105 irreducible k-points) to 35 s (8 bands, 1,632 irreducible k-points) on 4 vCPUs (AMD EPYC), summing to 83 s.", "Together these used 56 vCPU-minutes."]}}